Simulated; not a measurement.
{"formula": "Rb3Ag(PO4)2", "space_group": "P-1", "property": "spin–orbit splittings at the band edges", "method": {"name": "r²SCAN with spin–orbit coupling", "program": "dft", "known_error": "In our tests on 11 semiconductors with no atom heavier than tellurium, r²SCAN's split-off energies were typically 5% under the measured ones (in Carrier and Wei, arXiv:cond-mat/0403409), while its gaps are usually too narrow, and its spin splittings have had only one test against measurement (Sakano et al., arXiv:1205.3005)."}, "notes": ["The bands, and so the gap, were made self-consistent with spin–orbit coupling, with no atom moved.", "The crystal has an inversion, which with time reversal keeps every level twofold, so no band's spins are split.", "Coordinates of k are in the reciprocal axes of the conventional cell.", "The remaining notes are on the crystal's structure and ground state.", "In our tests on oxides and fluorides of Cu or Ag that is beyond divalent, the gap in r²SCAN was typically 45 to 65% narrower than HSE06's, which may itself be too wide."], "caution": "The crystal's structure or ground state is in some doubt; see the notes after the results.", "values": {"r²SCAN_gap_without_the_coupling_eV": 1.23, "r²SCAN_gap_with_the_coupling_eV": 1.24, "valence_top_at": "zone-boundary point k = (0, 0, 0.5)", "conduction_bottom_at": "zone-boundary point k = (0.5, 0, 0)", "valence_spin_splitting_meV": 0, "valence_spin_splitting_coefficient_α_eV_Å": 0, "conduction_spin_splitting_meV": 0, "conduction_spin_splitting_coefficient_α_eV_Å": 0}, "structure": {"cell": {"a": 4.949, "b": 6.754, "c": 7.928, "alpha": 97.67, "beta": 89.92, "gamma": 106.52}, "sites": [["Rb", "1a", 0, 0, 0], ["Rb", "2i", 0.2977, 0.581, 0.7299], ["Ag", "1b", 0, 0, 0.5], ["P", "2i", 0.4007, 0.8141, 0.2769], ["O", "2i", 0.3102, 1.0197, 0.3336], ["O", "2i", 0.2656, 0.1167, 0.704], ["O", "2i", 0.266, 0.6477, 0.3851], ["O", "2i", 0.3465, 0.7513, 0.0863]], "relaxed_in": "r²SCAN", "starting_structure": "a guess, made by putting other elements into another crystal's structure, and relaxing or resizing it with learned potentials"}, "ground_state": {"method": "r²SCAN", "program": "dft", "energy_above_hull_meV_per_atom": 0, "magnetic_order": "none"}, "notes_on_the_results": {"notes": ["Without the coupling, neither edge is a threefold level that lies clear of the other bands, so no split-off energy is given.", "The remaining notes are on the crystal's structure and ground state.", "The crystal's relaxation moved far from the starting structure."]}, "run_times": {"this_property": ["r²SCAN+SOC single point with band energies (14 atoms, 48 k-points, with a search for the band edges over many further k-points): 28 s on 16 vCPUs (Intel Xeon)."]}}